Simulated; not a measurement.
{"formula": "Sr8GeBi5", "space_group": "I-4", "property": "relaxed structure and formation energy", "method": {"name": "r²SCAN+rVV10", "program": "dft"}, "notes": ["A learned potential took the relaxation's first steps, and DFT finished it. No distortion of lower symmetry was looked for, except any that an order of spins or orbitals brings, so the crystal may be unstable against one.", "The hull is built from a list of measured and predicted phases of these elements, in the same method. Most of those were relaxed by a learned potential and then loosely by DFT, which in a few left the potential's cell as it was.", "Without spin–orbit coupling, which lowers free atoms of Tl, Pb, Bi and Po, the cohesive energy is too high.", "The states at the Fermi level are averaged over about 0.1 eV.", "A label such as Sr1 counts that element's sites, in the structure's order.", "Our list of phases has no other structure of this formula, so none was compared.", "r²SCAN+rVV10 can give a metal moments that are too large, or that the real one lacks, and can choose the wrong order."], "caution": "Some of these results are doubtful; see the notes after them.", "structure": {"cell": {"a": 10.049, "c": 10.054}, "sites": [["Sr", "8g", 0.0721, 0.3231, 0.9502], ["Sr", "8g", 0.074, 0.1784, 0.3063], ["Ge", "2a", 0, 0, 0], ["Bi", "2c", 0, 0.5, 0.25], ["Bi", "8g", 0.1291, 0.2512, 0.6282]], "relaxed_in": "r²SCAN+rVV10", "before_relaxation": {"source": "a calculated one from the Alexandria database", "space_group": "I-4", "cell": {"a": 10.146, "c": 10.161}, "sites": [["Sr", "8g", 0.0705, 0.3182, 0.9501], ["Sr", "8g", 0.0739, 0.1771, 0.3026], ["Ge", "2a", 0, 0, 0], ["Bi", "2c", 0, 0.5, 0.25], ["Bi", "8g", 0.1263, 0.25, 0.6268]]}}, "values": {"formation_energy_eV_per_atom": -0.985, "energy_above_hull_meV_per_atom": 80, "cohesive_energy_eV_per_atom": 3.3, "band_gap_eV": 0.0, "states_at_fermi_level_per_eV_per_atom": 0.41, "unenhanced_sommerfeld_coefficient_mJ_per_K2_per_mol_of_atoms": 0.97, "density_g_per_cm3": 5.95, "volume_Å3_per_atom": 36.26, "magnetic_order": "antiferromagnetic", "kind_of_order_is_decided_in_this_method": true, "net_moment_μB_per_formula_unit": 0.0, "formation_energy_with_spin_orbit_eV_per_atom": -0.988, "band_gap_with_spin_orbit_eV": 0.0, "states_at_fermi_level_with_spin_orbit_per_eV_per_atom": 0.58, "dimensions_of_bonding": 3, "is_polar": false, "nearest_neighbours_Å": {"Sr–Bi": 3.35, "Sr–Ge": 3.36}, "neighbours": {"Sr1": "5 Bi at 3.35 to 3.64 Å, 1 Ge at 3.36 Å and 3 Sr (2 at 3.84 and 1 at 3.86 Å)", "Sr2": "5 Bi at 3.36 to 3.63 Å, 1 Ge at 3.64 Å and 3 Sr (1 at 3.84, 1 at 3.86 and 1 at 3.88 Å)", "Ge": "8 Sr (4 at 3.36 and 4 at 3.64 Å)", "Bi1": "8 Sr (4 at 3.36 and 4 at 3.57 Å)", "Bi2": "8 Sr at 3.35 to 3.64 Å"}, "lowest_mixture_of_other_formulas": [{"formula": "Sr4Bi3", "space_group": "Pbam", "share_of_atoms": 0.5, "formation_energy_eV_per_atom": -1.121, "structure_is_by_analogy": true}, {"formula": "Sr3Bi2", "space_group": "R-3", "share_of_atoms": 0.357, "formation_energy_eV_per_atom": -1.116, "structure_is_by_analogy": true}, {"formula": "SrGe", "space_group": "Cmcm", "share_of_atoms": 0.143, "formation_energy_eV_per_atom": -0.741, "structure_is_from": "the Materials Project"}], "energy_above_that_mixture_meV_per_atom": 80}, "notes_on_the_results": {"notes": ["The values with spin–orbit coupling rest on a further run, with no atom moved and the spins started along c. All the others leave it out. The coupling's change in the states at the Fermi level is only rough, above all near a band's edge, since its tetrahedra aren't corrected for the bands' curvature. The states vary steeply with energy near the Fermi level, so their average can be far from the density at that level itself.", "The formation energy is relative to fcc Sr (ferromagnetic in r²SCAN+rVV10, unlike the real metal; the moments lower that metal by about 8 meV per Sr atom), diamond Ge and rhombohedral Bi.", "The Sr₄Bi₃ in the mixture lies 22 meV per atom below a measured form, which is in space group I-43d (COD 4344124).", "Spin–orbit coupling's change in the states at the Fermi level is so large that it may come from a sharp peak in the density of states, and is then unreliable."], "on_the_method": {"known_error": "On compounds with a large volume per atom in our tests, it missed measured formation enthalpies by 0.06 eV per atom and volumes by 1.7% on average. Its competing phases and elements may have used any of our builds. Put on one zero, their energies agreed within 0.13 meV per atom in nine of ten, but about one magnetic run in fifty ended in another state."}}, "run_times": {"relaxation_and_ground_state": ["The learned potential PET-MAD, first guess at the structure, which DFT may not use (14 atoms): 7 s on 4 vCPUs (AMD EPYC).", "r²SCAN+rVV10 single point (14 atoms, 3×3×3 k-mesh, spin-polarised): 34 s on 4 vCPUs (Intel Xeon).", "r²SCAN+rVV10 single point, 4 runs (light settings): from 11 s (14 atoms, 96 k-points) to 58 s (28 atoms, 48 k-points, spin-polarised) on 16 vCPUs (Intel Xeon), summing to 1.9 min.", "r²SCAN+rVV10 relaxation, 4 runs (spin-polarised): from 42 s (14 atoms, 72 k-points, 5 steps) to 2.3 min (28 atoms, 36 k-points, 6 steps) on 16 vCPUs (Intel Xeon), summing to 5.6 min.", "r²SCAN+rVV10 single point with band energies (28 atoms, 96 k-points, bands at 53 k-points, spin-polarised): 4.9 min on 16 vCPUs (Intel Xeon).", "r²SCAN+rVV10 single point with density of states (28 atoms, 3×3×3 k-mesh, 6×6×6 k-mesh for the density of states, spin-polarised): 2.5 min on 16 vCPUs (Intel Xeon).", "r²SCAN+rVV10+SOC single point with density of states (28 atoms, 3×3×3 k-mesh, 6×6×6 k-mesh for the density of states): 5.8 min on 16 vCPUs (Intel Xeon).", "Together these used 5.6 vCPU-hours."]}}